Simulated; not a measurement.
{"formula": "Mg3Bi", "space_group": "Pm-3m", "property": "relaxed structure and formation energy", "method": {"name": "r²SCAN", "program": "dft", "known_error": "On compounds other than oxides and halides in our tests, it missed measured formation enthalpies by 0.06 eV per atom and volumes by 1.6% on average. Its competing phases and elements may have used any of our builds. Put on one zero, their energies agreed within 0.13 meV per atom in nine of ten, but about one magnetic run in fifty ended in another state."}, "notes": ["A learned potential took the relaxation's first steps, and DFT finished it. No distortion of lower symmetry was looked for, except any that an order of spins or orbitals brings, so the crystal may be unstable against one.", "The values with spin–orbit coupling rest on a further run, with no atom moved. All the others leave it out. In our tests on four compounds of Pb, formation energies lay 0.12 eV per atom below measured enthalpies on average without the coupling, and 0.03 below with it.", "The hull is built from a list of measured and predicted phases of these elements, in the same method. Most of those were relaxed by a learned potential and then loosely by DFT, which in a few left the potential's cell as it was.", "Without spin–orbit coupling, which lowers free atoms of Tl, Pb, Bi and Po, the cohesive energy is too high.", "The states at the Fermi level are averaged over about 0.1 eV.", "The formation energy is relative to hcp Mg and rhombohedral Bi.", "The relaxed crystal is itself among the listed phases, one from the Materials Project."], "values": {"formation_energy_eV_per_atom": -0.109, "energy_above_hull_meV_per_atom": 94, "cohesive_energy_eV_per_atom": 1.96, "band_gap_eV": 0.0, "states_at_fermi_level_per_eV_per_atom": 0.37, "unenhanced_sommerfeld_coefficient_mJ_per_K2_per_mol_of_atoms": 0.87, "density_g_per_cm3": 4.88, "volume_Å3_per_atom": 23.99, "magnetic_order": "none", "formation_energy_with_spin_orbit_eV_per_atom": -0.084, "band_gap_with_spin_orbit_eV": 0.0, "states_at_fermi_level_with_spin_orbit_per_eV_per_atom": 0.38, "dimensions_of_bonding": 3, "is_polar": false, "nearest_neighbours_Å": {"Mg–Bi": 3.24, "Mg–Mg": 3.24}, "neighbours": {"Mg": "8 Mg at 3.24 Å and 4 Bi at 3.24 Å [cuboctahedron]", "Bi": "12 Mg at 3.24 Å [cuboctahedron]"}, "lowest_mixture_of_other_formulas": [{"formula": "Mg3Bi2", "space_group": "Ia-3", "share_of_atoms": 0.625, "formation_energy_eV_per_atom": -0.324, "structure_is_from": "the Materials Project"}, {"formula": "Mg", "share_of_atoms": 0.375}], "energy_above_that_mixture_meV_per_atom": 94}, "structure": {"cell": {"a": 4.578}, "sites": [["Mg", "3c", 0, 0.5, 0.5], ["Bi", "1a", 0, 0, 0]], "relaxed_in": "r²SCAN", "before_relaxation": {"source": "a calculated one from the Materials Project", "space_group": "Pm-3m", "cell": {"a": 4.583}, "sites": [["Mg", "3c", 0, 0.5, 0.5], ["Bi", "1a", 0, 0, 0]]}}, "notes_on_the_results": {"notes": ["Learned potentials relaxed some other structures of this formula and put them higher, and DFT didn't calculate them, so one may still be lower. The nearest are in space groups I4/mmm and P6_3/mmc, and are estimated to lie about 20 and 30 meV per atom higher.", "No moments survive from a start with parallel spins. The first, coarse run had moments, which died in the relaxation."]}, "run_times": {"relaxation_and_ground_state": ["The learned potential PET-MAD, first guess at the structure, which DFT may not use (4 atoms): 12 s on 4 vCPUs (AMD EPYC).", "r²SCAN single point, 3 runs (4 atoms): from 4 s (5×5×5 k-mesh, spin-polarised) to 6 s (500 k-points, spin-polarised, light settings) on 4 vCPUs (AMD EPYC), summing to 14 s.", "r²SCAN relaxation, 2 runs (4 atoms, 500 k-points, spin-polarised, 4 steps): 9 to 10 s each on 4 vCPUs (AMD EPYC).", "r²SCAN relaxation (4 atoms, 2,916 k-points, 5 steps): 10 s on 16 vCPUs (AMD EPYC).", "r²SCAN single point with band energies (4 atoms, 500 k-points, bands at 91 k-points): 6 s on 4 vCPUs (AMD EPYC).", "r²SCAN single point with density of states (4 atoms, 1,458 k-points): 7 s on 4 vCPUs (AMD EPYC).", "r²SCAN+SOC single point with density of states (4 atoms, 1,458 k-points): 7 s on 16 vCPUs (AMD EPYC).", "Together these used 8.4 vCPU-minutes."]}}